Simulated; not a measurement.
{"subject": "Diffusion of one Ge adatom on monolayer WSe₂", "series": ["Adatoms on monolayer WSe₂, in which the adatom changes", "Ge adatoms on free-standing monolayers, in which the monolayer changes"], "substrate": "The cell has W₁₆Se₃₂ and one adatom, in 13.20 × 13.20 Å at 60°, and is 18.8 Å high. The sheet is free-standing, with no atom held, and its unstrained r²SCAN+rVV10 lattice constant is 3.299 Å. The clean slab was relaxed in each semilocal method, also from one random shake, which found nothing lower by over 0.02 eV.", "method": {"r²SCAN+rVV10": "Plane-wave PAW in the DFT code, with a cutoff of 450 eV (the middle of a smooth one), 2 × 2 k-points centred on Γ, Gaussian smearing of 0.01 eV extrapolated to zero, and a dipole correction. Spin is collinear, with a free moment. Each site and saddle is converged to 0.03 eV/Å on DFT's own forces, and each saddle's DFT curvature along its path is negative or nearly zero, unless a doubt says otherwise. Forces had an SCF tolerance of 1e-6 eV an atom, which is looser than the default. Each energy had the default, and the program's search for lower electronic states.", "rev-vdW-DF2": "Converged in the same way at its own lattice constant (+0.2%), with a cutoff of 420 eV. Its points began at r²SCAN+rVV10's, and it had no search of its own for other sites or paths.", "PBEsol": "Converged in the same way at its own lattice constant (-0.9%), with a cutoff of 420 eV. r²SCAN+rVV10's points didn't give its barriers, so it had a search of its own, from those paths.", "HSE06+D3(BJ)": "Single points on r²SCAN+rVV10's structures, at 420 eV, with the search for lower electronic states. D3 has its published weights, under which its coefficients can jump along a path, so the barriers are HSE06's without it. Only each route's highest saddle was repeated.", "search": "The learned potential PET-MAD-S v1.6.0 and then PET-OMat-S v1.0.0, corrected to this case's 24 r²SCAN+rVV10 points, proposed the structures. From 6 unlike places it found 1 site and traced 1 path between sites. Exchange with the surface's atoms isn't covered. Every energy here is DFT's, but which sites a saddle joins, and the stability of each point in other directions, rest on that corrected potential.", "left_out": "The energies have no zero-point or thermal part, and no spin–orbit coupling. The cell is neutral, and the surface has no defects but those named."}, "known_errors": ["Against 87 measured barriers on flat faces, mostly of metals, r²SCAN+rVV10's median error is 26% (0.08 eV), more often too high than too low, which misses our mark of 20%. Between cases that share an adatom or a substrate and differ by over 0.1 eV, it has the right order in 169 of 186 pairs, with a mean error of 47% of the mean difference. The measurements have errors too, and those of different laboratories sometimes differ severalfold. Only 9 of them aren't on metals (Ge(001), Si(001), TiO2(110), graphene), and there the median error is 31% (0.09 eV), or 26% in PBEsol.", "Against 26 measured adsorption energies of metal atoms, nearly all on metals, r²SCAN+rVV10's median error is 26% (0.53 eV; always guessing the measured median gives 15%), and it binds too strongly in 21. That misses our mark of 10%.", "A harder search from other starts, begun on another potential, was made for 10 random cases of this sort. It changed 1 of 8 barriers by over 0.03 eV (+0.03 eV), and 1 more had a value in only one of the searches. Rearranged structures are only met by chance, and it met one over 0.1 eV below the usual search's lowest in none of those cases. In one its lowest site was 0.4 eV (15%) higher.", "In 5 random cases on sheets, a wider cell changed barriers by a mean of 0.01 eV (2% of their mean size) and at most 0.02 eV, and adsorption energies by a mean of 0.03 eV (1% of their mean size) and at most 0.08 eV. In 1 case the larger cell gave no barrier."], "meanings": "An adsorption energy is from the clean slab and the free atom, and is negative where the atom binds. A barrier for hopping is the highest saddle on the lowest route that was found from the adatom's lowest site to a copy of it, less that site's energy. A structure counts as rearranged, and not as a site, if an atom of the slab has left its place, or if the adatom lies over 2 Å below where it would touch the slab from above (by covalent radii).", "energies_eV": {"barrier for hopping, in the easiest direction": {"r²SCAN+rVV10": 0.376, "rev-vdW-DF2": 0.29, "HSE06": 0.373}, "adsorption energy": {"r²SCAN+rVV10": -1.102, "rev-vdW-DF2": -1.088, "PBEsol": -1.154, "HSE06+D3(BJ)": -1.248}}, "not_found": ["PBEsol has no barrier for hopping in the easiest direction, as it didn't converge on a saddle at the top of the path."], "agreement_between_methods": ["The barrier for hopping spans 0.086 eV among these 3 methods, or 25% of their mean size.", "The adsorption energy spans 0.160 eV among these 4 methods, or 14% of their mean size.", "They agree on the sign of each energy that more than one of them gives."], "rates_per_second": {"about": "At 25, 100, 250 and 400 °C, for crossing one copy of that saddle from the site that its barrier counts from, by transition-state theory with no tunnelling or recrossing. Every method takes r²SCAN+rVV10's prefactors, which treat the adatom alone, on a held slab, as a quantum harmonic oscillator. The prefactors haven't been checked against measurements, and an error of 0.1 eV in a barrier changes a rate 49-fold at 25 °C and 5.6-fold at 400 °C.", "hopping, in the easiest direction": {"prefactor": "6.1e11, 6.1e11, 6.0e11, 6.0e11 (from vibrations of 0.8, 0.8 and 4.3 THz at the site, and 1.5 and 3.3 THz across the saddle)", "r²SCAN+rVV10": "2.7e5, 5.1e6, 1.4e8, 9.3e8", "rev-vdW-DF2": "7.6e6, 7.3e7, 9.7e8, 4.1e9", "HSE06": "3.0e5, 5.6e6, 1.5e8, 9.7e8", "fastest_over_slowest": "28, 15, 6.7, 4.4"}}, "routes_in_r²SCAN+rVV10": {"barrier for hopping, in the easiest direction": "Routes of this height span the whole plane. On the corrected potential one of them has 1 move, of 3.3 Å, and advances by (3.3, 0.0) Å."}, "sites_and_saddles_in_r²SCAN+rVV10": {"lowest site": {"place": "the site above Se", "nearest_neighbours_A": "1 Se at 2.47", "height_over_the_clean_slab's_outermost_atom_A": 2.43, "most_displaced_atom_of_the_slab": "Se, by 0.04 Å", "adatom's_Bader_charge_e": 0.13, "adatom's_Hirshfeld_moment_muB": 1.43, "cell's_moment_muB": 2.0, "highest_filled_and_lowest_empty_level_at_the_sampled_k_points_from_the_vacuum_eV": {"r²SCAN+rVV10": [-4.73, -3.6], "HSE06+D3(BJ)": [-4.86, -3.37]}, "atoms_around_the_adatom_A": "Ge 0.00 0.00 0.00; Se 0.00 0.00 -2.47; Se -1.65 -2.86 -2.42; Se 1.65 -2.86 -2.42; Se -3.30 0.00 -2.42; Se 3.30 0.00 -2.42; Se -1.65 2.86 -2.42; Se 1.65 2.86 -2.42"}, "saddle of the hop": {"energy_over_the_lowest_site_eV": 0.376, "place": "0.9 Å from a hexagon's centre", "nearest_neighbours_A": "1 Se at 2.67, 1 Se at 2.68", "height_over_the_clean_slab's_outermost_atom_A": 2.14, "most_displaced_atom_of_the_slab": "Se, by 0.04 Å", "adatom's_Bader_charge_e": 0.27, "adatom's_Hirshfeld_moment_muB": 1.12, "cell's_moment_muB": 2.0, "highest_filled_and_lowest_empty_level_at_the_sampled_k_points_from_the_vacuum_eV": {"r²SCAN+rVV10": [-4.15, -3.71], "HSE06+D3(BJ)": [-4.19, -3.45]}, "adatom's_rough_share_of_the_motion_along_the_path": 0.81, "atoms_around_the_adatom_A": "Ge 0.00 0.00 0.00; Se -1.63 -0.04 -2.12; Se 1.63 -0.05 -2.12; Se 0.00 2.82 -2.13; Se 0.00 -2.92 -2.14; W 0.00 -1.02 -3.81"}}, "in_the_other_searches": {"PBEsol": {"lowest site": {"place": "the site above Se", "nearest_neighbours_A": "1 Se at 2.45", "size_of_the_adatom's_moment_muB": 1.37}}}, "clean_surface": {"band_edges_on_a_Γ_centred_3x3_mesh_from_the_vacuum_eV": {"r²SCAN+rVV10": [-5.35, -3.64], "HSE06+D3(BJ)": [-5.48, -3.44]}, "the_same_at_the_k_points_of_the_adatom's_runs,_which_can_miss_the_edges": {"r²SCAN+rVV10": [-5.51, -3.41], "HSE06+D3(BJ)": [-5.66, -3.18]}}, "free_atom": {"moment_muB": {"r²SCAN+rVV10": 2.0, "rev-vdW-DF2": 2.0, "PBEsol": 2.0, "HSE06+D3(BJ)": 2.0}}, "run_times": ["r²SCAN+rVV10 scan of a sheet's lattice constant in the DFT code (3 atoms): 15 s on 8 vCPUs (AMD EPYC).", "r²SCAN+rVV10 relaxation of a clean slab (48 atoms): 190 s on 16 vCPUs (AMD EPYC).", "search for sites and paths on the learned potential PET-MAD-S v1.6.0 (49 atoms): 93 s on 8 vCPUs (AMD EPYC).", "r²SCAN+rVV10 single points that steer the search in the DFT code, 6 runs (49 atoms): 50 to 489 s each on 16 vCPUs (AMD EPYC, Intel Xeon).", "search for sites and paths on the learned potential PET-OMat-S v1.0.0, corrected to the DFT points so far, 7 runs (49 atoms): 46 to 175 s each on 8 vCPUs (AMD EPYC, Intel Xeon).", "r²SCAN+rVV10 points that settle a minimum, and its search for lower states, in the DFT code (49 atoms): 350 s on 16 vCPUs (Intel Xeon).", "r²SCAN+rVV10 points that settle a saddle, and its search for lower states, in the DFT code (49 atoms): 767 s on 16 vCPUs (AMD EPYC).", "r²SCAN+rVV10 single point of a clean slab, with the search for lower states, in the DFT code (48 atoms): 168 s on 16 vCPUs (AMD EPYC).", "r²SCAN+rVV10 states of a free atom in the DFT code (1 atoms): 199 s on 8 vCPUs (Intel Xeon).", "r²SCAN+rVV10 single point of a clean slab, for its band edges, in the DFT code (48 atoms): 8 s on one H200.", "r²SCAN+rVV10 single points for the adatom's vibrations in the DFT code, 2 runs (49 atoms): 194 to 317 s each on 16 vCPUs (AMD EPYC).", "rev-vdW-DF2 scan of a sheet's lattice constant in the DFT code (3 atoms): 22 s on 8 vCPUs (AMD EPYC).", "rev-vdW-DF2 relaxation of a clean slab, 2 runs (48 atoms): 28 to 226 s each on 16 vCPUs (Intel Xeon).", "rev-vdW-DF2 single point of a clean slab, with the search for lower states, in the DFT code (48 atoms): 161 s on 16 vCPUs (Intel Xeon).", "rev-vdW-DF2 states of a free atom in the DFT code (1 atoms): 137 s on 8 vCPUs (AMD EPYC 9755).", "rev-vdW-DF2 points that settle a minimum, and its search for lower states, in the DFT code (49 atoms): 247 s on 16 vCPUs (Intel Xeon).", "rev-vdW-DF2 points that settle a saddle, and its search for lower states, in the DFT code (49 atoms): 1,150 s on 16 vCPUs (Intel Xeon).", "PBEsol scan of a sheet's lattice constant in the DFT code (3 atoms): 18 s on 8 vCPUs (AMD EPYC).", "PBEsol relaxation of a clean slab, 2 runs (48 atoms): 20 to 72 s each on 16 vCPUs (AMD EPYC, Intel Xeon).", "PBEsol single point of a clean slab, with the search for lower states, in the DFT code (48 atoms): 121 s on 16 vCPUs (Intel Xeon).", "PBEsol states of a free atom in the DFT code (1 atoms): 44 s on 8 vCPUs (Intel Xeon).", "PBEsol points that settle a minimum, and its search for lower states, in the DFT code, 3 runs (49 atoms): 255 to 308 s each on 16 vCPUs (Intel Xeon).", "PBEsol points that settle a saddle, and its search for lower states, in the DFT code, 4 runs (49 atoms): 174 to 2,829 s each on 16 vCPUs (AMD EPYC, Intel Xeon).", "PBEsol single points that steer the search in the DFT code, 2 runs (49 atoms): 63 to 216 s each on 16 vCPUs (AMD EPYC 9755, Intel Xeon).", "HSE06+D3(BJ) single point of a clean slab, with the search for lower states, in the DFT code (48 atoms): 1,375 s on 32 vCPUs (AMD EPYC 9755).", "HSE06+D3(BJ) states of a free atom in the DFT code (1 atoms): 88 s on 8 vCPUs (AMD EPYC).", "HSE06+D3(BJ) single point of a clean slab, for its band edges, in the DFT code (48 atoms): 103 s on 32 vCPUs (AMD EPYC 9755).", "HSE06+D3(BJ) single points, with the search for lower states, in the DFT code (49 atoms): 86 s on one H100."]}